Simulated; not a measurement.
{"formula": "Sr2PdAu3Bi4", "space_group": "P-4m2", "property": "orbital make-up of the electronic states", "method": {"name": "r²SCAN+rVV10, with Löwdin's projections of the states", "program": "our DFT code", "known_error": "In our tests on 61 crystals, our DFT code and VASP agreed within 0.05 eV on a centre and 1 point on a share nine times in ten, but another choice of orbitals often changes a share by 10 to 60% of itself, and typically moves a centre by 0.1 eV, or by 0.3 for an early metal's d and 0.7 for a metal's p."}, "notes": ["Our DFT code projects the states on free atoms' orbitals, made orthogonal by Löwdin's method, and our own script averages over energy, so counts and shares are approximate.", "A shell's centre is the mean energy of the middle 80% of its filled states, over all its element's atoms, and its marks are the means around their 10% and 90% points. Its count includes its share of the bonds, so a formally empty shell has one too.", "Energies are from the Fermi level, and states are counted down to −12 eV, or −17 for Bi 6s and Bi 6p. A shell may have gaps between its marks, so its centre is a mean and needn't be a level. Weight in a distant band can pull a mark far out, and the centre too.", "Densities of states are of both spins, and are converged to about 5%, except beside narrow peaks and in dips. Those at the Fermi level are averaged over about 0.1 eV, so beside a steep edge they take in its tail.", "The rest of the states lies in shells that aren't named, such as most elements' outer s, or in no orbital, as between the atoms. Most metals' empty p shells aren't projected on, so their neighbours' counts and shares take in part of that weight.", "The empty d shell of Sr is projected on for the shares, and not for the counts.", "The d shell of Sr is wide enough to take in part of the neighbours' states, so its weight at the Fermi level can be too high.", "These states are calculated without spin–orbit coupling, which would split Au 5d and Bi 6p."], "values": {"filled_shells": {"Pd 4d": {"electrons_per_atom": 9.5, "centre_eV": -2.75, "lower_mark_eV": -3.9, "upper_mark_eV": -1.3}, "Au 5d": {"electrons_per_atom": 9.7, "centre_eV": -4.96, "lower_mark_eV": -5.8, "upper_mark_eV": -3.5}, "Bi 6s": {"electrons_per_atom": 1.9, "centre_eV": -11.27, "lower_mark_eV": -12.5, "upper_mark_eV": -4.8}, "Bi 6p": {"electrons_per_atom": 3.7, "centre_eV": -3.29, "lower_mark_eV": -6.1, "upper_mark_eV": -0.7}}, "states_at_the_fermi_level_per_eV_per_atom": 0.3, "mean_states_per_eV_per_atom_in_ranges_from_the_fermi_level": {"−1.5 to 0 eV": 0.45, "−0.3 to 0 eV": 0.28, "0 to 0.3 eV": 0.35, "0 to 1.5 eV": 0.33}, "shares_at_the_fermi_level_percent": {"Bi 6p": 55, "Sr 4d": 16, "Pd 4d": 10, "Au 5d": 8, "Bi 6s": 2, "the rest": 9}, "states_at_the_fermi_level_per_eV_per_atom_of_its_element": {"Sr 4d": 0.24, "Pd 4d": 0.29, "Au 5d": 0.084, "Bi 6s": 0.018, "Bi 6p": 0.42}}, "structure": {"cell": {"a": 4.807, "c": 11.72}, "sites": [["Sr", "2g", 0, 0.5, 0.23], ["Pd", "1a", 0, 0, 0], ["Au", "1b", 0.5, 0.5, 0], ["Au", "2g", 0, 0.5, 0.644], ["Bi", "1c", 0.5, 0.5, 0.5], ["Bi", "1d", 0, 0, 0.5], ["Bi", "2g", 0, 0.5, 0.8766]], "relaxed_in": "r²SCAN+rVV10", "starting_structure": "a calculated one from the Alexandria database"}, "ground_state": {"method": "r²SCAN+rVV10", "program": "our DFT code", "energy_above_hull_meV_per_atom": 80, "magnetic_order": "none"}, "notes_on_the_results": {"notes": ["Within 1.5 eV of the Fermi level the density of states, per eV and atom and averaged over about 0.1 eV, is highest (0.63) at the upper end of that range. Within 1.5 eV of the Fermi level it is lowest (0.19) at +0.85 eV."]}, "run_times": {"this_property": ["Our DFT code, r²SCAN+rVV10 single point with density of states, 2 runs (10 atoms, 192 k-points, 1,176-point k-mesh for the density of states): 25 to 75 s each on 16 vCPUs.", "Of these, the runs added for the analysis of the shells (methods run: r²SCAN+rVV10) used 6.7 vCPU-minutes.", "Of these, the runs added for the analysis of the Fermi level (methods run: r²SCAN+rVV10) used 20 vCPU-minutes.", "A calculation may also rest on runs that weren't added for it."]}}